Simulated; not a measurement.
{"formula": "Mg3ZnO4", "space_group": "R-3m", "property": "elastic stiffness", "method": {"name": "r²SCAN, from the stresses under strains of about 1% with the atoms relaxed, at 0 K", "program": "dft", "known_error": "In our tests of r²SCAN on semiconductors and insulators without moments, the bulk modulus was typically 6% from the measured one (167 crystals), and the shear modulus 4%, mostly too high (57)."}, "notes": ["The constants are the independent ones, in Voigt's notation, with x along a and y in the plane of a and b.", "The first three moduli are a polycrystal's, as Hill's means of Reuss's and Voigt's bounds, and they give the sound speeds and the Debye temperature. The hydrostatic bulk modulus is a single crystal's, in the limit of zero pressure. The minimum conductivity is Cahill's estimate of what vibrations alone would carry in the same solid fully disordered, at high temperature, and isn't the crystal's.", "An elastically stable crystal can still have unstable vibrations.", "The remaining notes are on the crystal's structure and ground state.", "The gap in r²SCAN is typically 20 to 30% too narrow, by our tests."], "structure": {"cell": {"a": 2.987, "c": 29.208}, "sites": [["Mg", "3a", 0, 0, 0], ["Mg", "6c", 0, 0, 0.2503], ["Zn", "3b", 0, 0, 0.5], ["O", "6c", 0, 0, 0.1237], ["O", "6c", 0, 0, 0.3748]], "relaxed_in": "r²SCAN", "starting_structure": "a calculated one from the Materials Project"}, "values": {"bulk_modulus_GPa": 173, "shear_modulus_GPa": 111, "young_modulus_GPa": 274, "poisson_ratio": 0.24, "elastically_stable": true, "elastic_constants_GPa": {"C11": 342, "C12": 94.4, "C13": 80.9, "C33": 358, "C44": 94.3, "C14": 25.5}, "density_g_per_cm3": 4.47, "hydrostatic_bulk_modulus_GPa": 173, "bulk_modulus_bounds_GPa": [173, 173], "shear_modulus_bounds_GPa": [107, 115], "universal_anisotropy_index": 0.38, "bulk_over_shear_modulus": 1.56, "young_moduli_along_x_y_z_GPa": [295, 295, 328], "linear_compressibilities_along_x_y_z_per_TPa": [1.93, 1.93, 1.92], "longitudinal_sound_speed_km_per_s": 8.47, "transverse_sound_speed_km_per_s": 4.98, "mean_sound_speed_km_per_s": 5.52, "debye_temperature_K": 779, "minimum_lattice_thermal_conductivity_W_per_m_K": 2.3}, "ground_state": {"method": "r²SCAN", "program": "dft", "energy_above_hull_meV_per_atom": 26, "magnetic_order": "none"}, "run_times": {"this_property": ["r²SCAN relaxation in a fixed cell for the elastic constants, 4 runs (8 atoms, 256 k-points, 4 steps): 6 to 7 s each on 16 vCPUs (AMD EPYC), summing to 27 s.", "r²SCAN relaxation in a fixed cell for the elastic constants (8 atoms, 256 k-points, 1 step): 4 s on 4 vCPUs (AMD EPYC).", "Together these used 7.5 vCPU-minutes."]}}